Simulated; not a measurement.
{"title": "The resistivity that dilute C adds to Ru", "method": "Plane-wave PAW DFT in our DFT code, at 570 eV with a Fermi–Dirac smearing of 0.1 eV. In a small cell of 72 sites, r²SCAN relaxed each defect from one or more shaken starts with no symmetry, and the lowest end was searched for lower electronic and magnetic states in each functional but LAK, which is run without spin, and only where r²SCAN finds no moment. A moment that gains under 0.01 eV is dropped. That form, and up to two within 0.2 eV of it, were then relaxed with their symmetry held in a large cell of 216 sites at the crystal's own lattice, which chose between them. The resistivity is that of a lone defect in the infinite metal, to all orders in the large cell's self-consistent potential (on 3×3×3 k-points), and is averaged over its equivalent sites and orientations. One at.% is one defect for each 100 of the crystal's atoms. PBEsol, RPBE and LAK take the same structure, scaled to their own volume of the crystal. It's the cold, dilute limit, with no phonons, clusters or Kondo effect, and with no spin–orbit coupling unless that is named.", "our tests": "In our r²SCAN tests on about ten symmetric defects in six good metals, a denser mesh or a smearing of 0.04 eV changed the resistivity by at most 2%, and a cell of half the size by at most 4% (or 5% for one very weak scatterer). On 28 impurities' places, about twice as many fresh starts of the same kinds found nothing lower by more than about 0.01 eV, but other kinds of start often did. The functionals' spread is no bound on the error. Every guest between the sites also had a separate search, which began with it in a host atom's place. That found a lower form for about one in twelve, all in compounds, and their records give that form or tell of it. About half of all the guests between the sites also had a wider search in VASP, which led to a form lower than ours for about 4% of them, so some of the rest probably have one too. Where H, B, C, N, O, F, P, S, Cl or Ar stands for a host atom, it was also searched from farther off that site. That found a lower form or pair at about one site in five, as their records say. Other guests had that search only in a few roomy hosts. About 600 of the searched sites also had a wider search in VASP, which led to a still lower form or pair at about 4% of them, so some of the rest probably have one too.", "lab check": "This method passed its lab check on elemental metals. The main method differed from the measured residual resistivities of 67 solutes and vacancies, in 12 elemental metals, by 30% on average, where our limit for passing is 35%. The 6 vacancies were off by a factor of 1.6 on average (5 too high), and the 12 solutes in cobalt by a factor of 1.6 on average (11 too low). The worst was a magnetic solute, too low by a factor of 4.9 in r²SCAN, but within a quarter in three other functionals. The main method differed from 6 less certain values, among them Ru's only two, by a factor of 2.3 on average. We found no measurement for Rh, Ir or a compound.", "host": {"formula": "Ru", "structure": "hcp", "space group": "P6_3/mmc (194)", "a, b and c in r²SCAN, Å": [2.705, 2.705, 4.264]}, "defects": [{"defect": "C between the sites", "the added resistivity in the dilute limit, in µΩ·cm per at.%, as a mean over directions": {"r²SCAN": 3.29, "PBEsol": 3.25, "RPBE": 3.32, "LAK": 3.46}, "the methods' range, as % of their mean": 6, "that resistivity along each axis, in r²SCAN": {"a": 3.61, "c": 2.64}, "that resistivity from the small cell, in r²SCAN": {"relaxed": 3.32}, "the relaxed defect, in r²SCAN": {"nearest atoms' distances from it, Å (and those of their sites in the perfect crystal)": ["6 Ru at 2.00 (1.89)"], "largest move of a host atom, Å": 0.11, "swelling of the crystal at a fixed number of sites, Å³, from the stress": 8.3, "Bader charge, e": -0.9}, "search": {"starts": 4, "of which ended in this form": 3, "next lowest ends, in r²SCAN": [{"eV higher, in the small cell": 1.18, "nearest atoms": {"Ru": 4}, "shortest distance, Å": 1.84}]}}, {"defect": "C bound to a vacancy on the Ru site", "the added resistivity in the dilute limit, in µΩ·cm per at.%, as a mean over directions": {"r²SCAN": 8.35, "PBEsol": 8.37, "RPBE": 8.45, "LAK": 8.54}, "the methods' range, as % of their mean": 2, "that resistivity along each axis, in r²SCAN": {"a": 8.85, "c": 7.36}, "that resistivity from the small cell, in r²SCAN": {"relaxed": 8.33, "with the host's atoms left on their sites": 7.65}, "the relaxed defect, in r²SCAN": {"nearest atoms' distances from it, Å (and those of their sites in the perfect crystal)": ["2 Ru at 1.97 (1.90)", "2 Ru at 1.97 (1.92)", "1 Ru at 2.20 (2.18)"], "largest move of a host atom, Å": 0.08, "distance from the site's middle, Å": 1.6, "swelling of the crystal at a fixed number of sites, Å³, from the stress": 1.7, "Bader charge, e": -0.77}, "search": {"starts": 4, "of which ended in this form": 4}}], "where it sits": {"about": "Each place's energy over the lowest one's, in eV, with any host atom that it replaces returned to the crystal. Vibrations are left out, and this doesn't say how much dissolves.", "between the sites": {"r²SCAN": 0.0, "PBEsol": 0.0, "RPBE": 0.0}, "bound to a vacancy on the Ru site": {"r²SCAN": 1.83, "PBEsol": 2.05, "RPBE": 1.78}}, "series": ["The resistivity of C between the sites in conductors for wiring", "The resistivity of foreign atoms between the sites of Ru", "The resistivity of C in place of an atom in conductors for wiring", "The resistivity of foreign atoms on the Ru site of Ru"], "structures, in r²SCAN": {"crystal": {"primitive vectors, Å": [[2.7045, 0.0, 0.0], [-1.3523, 2.3422, 0.0], [0.0, 0.0, 4.2635]], "atoms, Å": ["Ru 0 1.5615 1.0659", "Ru 1.3523 0.7807 3.1976"], "supercell, in primitive vectors": [[3, -3, 0], [-3, -6, 0], [0, 0, -4]]}, "C between the sites": {"place in the crystal, Å": [0.0, 0.0, 0.0], "nearest atoms, from there": ["C 0 0 0", "Ru 1.441 -0.832 1.108", "Ru 1.441 0.832 -1.108", "Ru 0 1.664 1.108", "Ru 0 -1.664 -1.108", "Ru -1.441 -0.832 1.108", "Ru -1.441 0.832 -1.108", "Ru 2.739 1.581 1.085", "Ru 0 -3.163 1.085", "Ru 0 3.163 -1.085", "Ru 2.739 -1.581 -1.085", "Ru -2.739 -1.581 -1.085", "Ru -2.739 1.581 1.085", "Ru 1.361 -0.786 -3.22", "Ru 0 1.572 -3.22", "Ru 1.361 0.786 3.22", "Ru -1.361 -0.786 -3.22", "Ru 0 -1.572 3.22", "Ru -1.361 0.786 3.22"]}, "C bound to a vacancy on the Ru site": {"place in the crystal, Å": [0.0, 1.561, 1.066], "nearest atoms, from there": ["C 1.157 0.668 0.881", "Ru -1.315 -0.759 -2.124", "Ru -0.015 1.538 -2.149", "Ru 1.324 -0.782 -2.149", "Ru -1.355 -0.782 2.137", "Ru -0.053 1.576 2.147", "Ru 1.339 -0.834 2.147", "Ru -1.347 -2.33 -0.003", "Ru -2.691 -0.002 -0.003", "Ru -1.387 2.356 -0.016", "Ru 1.347 -2.379 -0.016", "Ru 2.746 -0.048 -0.044", "Ru 1.331 2.402 -0.044", "Ru 0.001 -3.116 2.124", "Ru -2.698 1.559 2.124", "Ru -0.003 -3.119 -2.127", "Ru -2.702 1.557 -2.127", "Ru 2.704 1.561 -2.154", "Ru 2.724 1.573 2.127", "Ru 0 0 -4.256", "Ru -0.013 -0.007 4.274", "Ru -1.349 3.897 2.136", "Ru 2.7 -3.117 2.136", "Ru -2.707 -3.121 -2.133", "Ru -4.056 -0.784 -2.133", "Ru -2.707 -3.122 2.132", "Ru -4.057 -0.784 2.132"]}}, "run_times": ["r²SCAN relaxation of the perfect crystal in our DFT code (2 atoms): 9 s on 8 vCPUs (AMD EPYC).", "r²SCAN relaxations from several starts, without symmetry, in our DFT code, 2 runs (72 to 73 atoms): 1,016 to 1,192 s each on 16 vCPUs (AMD EPYC).", "r²SCAN search for lower electronic states in our DFT code, 2 runs (72 to 73 atoms): 520 to 1,256 s each on 16 vCPUs (AMD EPYC).", "PBEsol stresses of the perfect crystal, for its volume, in our DFT code (2 atoms): 14 s on 8 vCPUs (AMD EPYC).", "PBEsol search for lower electronic states in our DFT code, 2 runs (72 to 73 atoms): 150 to 244 s each on 16 vCPUs (AMD EPYC).", "RPBE stresses of the perfect crystal, for its volume, in our DFT code (2 atoms): 15 s on 8 vCPUs (AMD EPYC).", "RPBE search for lower electronic states in our DFT code, 2 runs (72 to 73 atoms): 129 to 790 s each on 16 vCPUs (AMD EPYC).", "r²SCAN relaxation in our DFT code (217 atoms): 233 s on 16 vCPUs (AMD EPYC).", "r²SCAN residual resistivity in our DFT code, 5 runs (72 to 217 atoms): 70 to 663 s each on 16 vCPUs (AMD EPYC).", "PBEsol residual resistivity in our DFT code (217 atoms): 243 s on 16 vCPUs (AMD EPYC).", "RPBE residual resistivity in our DFT code (217 atoms): 256 s on 16 vCPUs (AMD EPYC).", "LAK stresses of the perfect crystal, for its volume, in our DFT code (2 atoms): 19 s on 8 vCPUs (AMD EPYC).", "LAK residual resistivity in our DFT code (217 atoms): 381 s on 16 vCPUs (AMD EPYC).", "r²SCAN single point on the perfect supercell in our DFT code, 2 runs (72 to 216 atoms): 18 to 37 s each on 16 vCPUs (AMD EPYC).", "PBEsol single point on the perfect supercell in our DFT code (216 atoms): 38 s on 16 vCPUs (AMD EPYC).", "RPBE single point on the perfect supercell in our DFT code (216 atoms): 33 s on 16 vCPUs (AMD EPYC).", "r²SCAN stresses of the perfect crystal, for its volume, in our DFT code (2 atoms): 17 s on 8 vCPUs (AMD EPYC).", "r²SCAN relaxation in our DFT code, in which at least one calculation stopped for want of memory: 249 s on 16 vCPUs (AMD EPYC).", "r²SCAN relaxation in our DFT code (216 atoms): 27 s on one H200.", "PBEsol residual resistivity in our DFT code, in which at least one calculation stopped for want of memory: 406 s on 16 vCPUs (AMD EPYC).", "PBEsol residual resistivity in our DFT code (216 atoms): 31 s on one H200.", "RPBE residual resistivity in our DFT code, in which at least one calculation stopped for want of memory: 326 s on 16 vCPUs (AMD EPYC).", "RPBE residual resistivity in our DFT code (216 atoms): 26 s on one H200.", "LAK residual resistivity in our DFT code, in which at least one calculation stopped for want of memory: 285 s on 16 vCPUs (AMD EPYC).", "LAK residual resistivity in our DFT code (216 atoms): 31 s on one H200."]}